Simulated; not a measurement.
{"formula": "Mn2FeF6", "space_group": "P4_2/mnm", "property": "infrared spectrum", "method": {"name": "r²SCAN+U (U = 1.7 eV on Mn and 2.5 eV on Fe), from the harmonic vibrations at Γ and the Born charges, with those charges from Berry phases, and with the electronic permittivity in HSE06", "program": "dft", "known_error": "In our tests of r²SCAN on 200 measured infrared and Raman lines of 41 crystals, half of the frequencies were within 1.6% and nine in ten within 7%, soft ones worst, but no intensity was compared with a measurement; none of those tests was on a magnet."}, "notes": ["In our tests HSE06's electronic permittivity was 5% below the measured one in MnO, and 7 to 25% below PBEsol+U's in four oxides.", "By symmetry, the optical modes are 4A1g + 2B1g + 4B2g + 6Eg, seen in Raman spectra alone; 4A2u + 8Eu, seen in infrared spectra alone; and A1u + 2A2g + 5B1u + B2u, seen in neither.", "Only a few kinds of bond are examined in naming a mode's motion, so it may also stretch others.", "The lines are at their harmonic, transverse frequencies. Stability away from Γ wasn't calculated. Intensities are areas, averaged over directions and for a mole of the formula as it's written. A relative one has the largest as 100, and is null where symmetry forbids the line. Brackets give the direction of the field that is absorbed. Only the main shares of the kinetic energy are given.", "The remaining notes are on the crystal's structure and ground state.", "In our tests on five chlorides and bromides, the gap in r²SCAN with a U was up to 1.5 eV too narrow. We have tested no fluoride, whose gap may be several eV too narrow.", "r²SCAN+U can choose the wrong magnetic order, or give one to a crystal that really has none."], "structure": {"cell": {"a": 4.828, "c": 9.951}, "sites": [["Mn", "4e", 0, 0, 0.3331], ["Fe", "2a", 0, 0, 0], ["F", "4f", 0.2975, 0.2975, 0], ["F", "8j", 0.3058, 0.3058, 0.3345]], "relaxed_in": "r²SCAN+U (U = 1.7 eV on Mn and 2.5 eV on Fe)", "starting_structure": "a calculated one from the Alexandria database"}, "values": {"infrared_active_lines": 12, "strongest_line_cm-1": 379, "its_intensity_km_per_mol": 951, "total_intensity_km_per_mol": 2236, "highest_polar_longitudinal_frequency_cm-1": 511, "lines": [{"frequency_cm-1": 54, "symmetry": "B1g", "relative_intensity": null, "raman_active": true, "kinetic_energy": "F 100%"}, {"frequency_cm-1": 84, "symmetry": "Eg", "relative_intensity": null, "raman_active": true, "kinetic_energy": "Mn 80%, F 20%"}, {"frequency_cm-1": 96, "symmetry": "Eu (⊥ c)", "relative_intensity": 0, "raman_active": false, "kinetic_energy": "Fe 47%, Mn 27%, F 26%"}, {"frequency_cm-1": 112, "symmetry": "A1u", "relative_intensity": null, "raman_active": false, "kinetic_energy": "F 100%"}, {"frequency_cm-1": 117, "symmetry": "A2g", "relative_intensity": null, "raman_active": false, "kinetic_energy": "F 100%"}, {"frequency_cm-1": 124, "symmetry": "B1u", "relative_intensity": null, "raman_active": false, "kinetic_energy": "Mn 54%, Fe 24%, F 22%"}, {"frequency_cm-1": 131, "symmetry": "Eg", "relative_intensity": null, "raman_active": true, "kinetic_energy": "F 92%"}, {"frequency_cm-1": 139, "symmetry": "Eu (⊥ c)", "relative_intensity": 19, "raman_active": false, "kinetic_energy": "F 79%, Mn 20%"}, {"frequency_cm-1": 165, "symmetry": "Eu (⊥ c)", "relative_intensity": 22, "raman_active": false, "kinetic_energy": "F 81%"}, {"frequency_cm-1": 184, "symmetry": "B1g", "relative_intensity": null, "raman_active": true, "kinetic_energy": "F 100%"}, {"frequency_cm-1": 187, "symmetry": "B2u", "relative_intensity": null, "raman_active": false, "kinetic_energy": "F 100%"}, {"frequency_cm-1": 198, "symmetry": "B2g", "relative_intensity": null, "raman_active": true, "kinetic_energy": "Mn 67%, F 33%"}, {"frequency_cm-1": 200, "symmetry": "Eg", "relative_intensity": null, "raman_active": true, "kinetic_energy": "Mn 76%, F 24%"}, {"frequency_cm-1": 200, "symmetry": "B1u", "relative_intensity": null, "raman_active": false, "kinetic_energy": "Fe 44%, F 35%, Mn 21%"}, {"frequency_cm-1": 206, "symmetry": "Eu (⊥ c)", "relative_intensity": 0, "raman_active": false, "kinetic_energy": "Fe 54%, F 24%, Mn 22%"}, {"frequency_cm-1": 214, "symmetry": "A2g", "relative_intensity": null, "raman_active": false, "kinetic_energy": "F 100%"}, {"frequency_cm-1": 233, "symmetry": "A1g", "relative_intensity": null, "raman_active": true, "kinetic_energy": "Mn 87%"}, {"frequency_cm-1": 241, "symmetry": "Eg", "relative_intensity": null, "raman_active": true, "kinetic_energy": "F 99%", "motion": "stretches Mn–F"}, {"frequency_cm-1": 245, "symmetry": "A2u (∥ c)", "relative_intensity": 5, "raman_active": false, "kinetic_energy": "Fe 46%, Mn 43%"}, {"frequency_cm-1": 260, "symmetry": "Eu (⊥ c)", "relative_intensity": 0, "raman_active": false, "kinetic_energy": "Mn 64%, Fe 32%"}, {"frequency_cm-1": 283, "symmetry": "Eg", "relative_intensity": null, "raman_active": true, "kinetic_energy": "F 87%", "motion": "stretches Mn–F"}, {"frequency_cm-1": 288, "symmetry": "A2u (∥ c)", "relative_intensity": 67, "raman_active": false, "kinetic_energy": "F 65%, Fe 18%, Mn 17%", "motion": "stretches Mn–F"}, {"frequency_cm-1": 293, "symmetry": "Eu (⊥ c)", "relative_intensity": 0, "raman_active": false, "kinetic_energy": "F 86%", "motion": "stretches Fe–F and Mn–F"}, {"frequency_cm-1": 330, "symmetry": "B1u", "relative_intensity": null, "raman_active": false, "kinetic_energy": "F 80%, Mn 18%", "motion": "stretches Mn–F"}, {"frequency_cm-1": 330, "symmetry": "A2u (∥ c)", "relative_intensity": 11, "raman_active": false, "kinetic_energy": "F 85%, Fe 15%", "motion": "stretches Fe–F"}, {"frequency_cm-1": 331, "symmetry": "A1g", "relative_intensity": null, "raman_active": true, "kinetic_energy": "F 93%", "motion": "stretches Mn–F and Fe–F"}, {"frequency_cm-1": 341, "symmetry": "A1g", "relative_intensity": null, "raman_active": true, "kinetic_energy": "F 95%", "motion": "stretches Mn–F"}, {"frequency_cm-1": 343, "symmetry": "B2g", "relative_intensity": null, "raman_active": true, "kinetic_energy": "F 98%", "motion": "stretches Fe–F and Mn–F"}, {"frequency_cm-1": 357, "symmetry": "B1u", "relative_intensity": null, "raman_active": false, "kinetic_energy": "F 93%", "motion": "stretches Mn–F"}, {"frequency_cm-1": 366, "symmetry": "Eg", "relative_intensity": null, "raman_active": true, "kinetic_energy": "F 79%, Mn 21%", "motion": "stretches Mn–F"}, {"frequency_cm-1": 366, "symmetry": "Eu (⊥ c)", "relative_intensity": 10, "raman_active": false, "kinetic_energy": "F 78%, Fe 19%", "motion": "stretches Fe–F"}, {"frequency_cm-1": 379, "symmetry": "Eu (⊥ c)", "relative_intensity": 100, "raman_active": false, "kinetic_energy": "F 81%", "motion": "stretches Mn–F"}, {"frequency_cm-1": 444, "symmetry": "B1u", "relative_intensity": null, "raman_active": false, "kinetic_energy": "F 69%, Fe 23%", "motion": "stretches Fe–F and Mn–F"}, {"frequency_cm-1": 449, "symmetry": "B2g", "relative_intensity": null, "raman_active": true, "kinetic_energy": "F 70%, Mn 30%", "motion": "stretches Mn–F"}, {"frequency_cm-1": 455, "symmetry": "A1g", "relative_intensity": null, "raman_active": true, "kinetic_energy": "F 99%", "motion": "stretches Fe–F and Mn–F"}, {"frequency_cm-1": 457, "symmetry": "A2u (∥ c)", "relative_intensity": 0, "raman_active": false, "kinetic_energy": "F 98%", "motion": "stretches Mn–F"}, {"frequency_cm-1": 484, "symmetry": "B2g", "relative_intensity": null, "raman_active": true, "kinetic_energy": "F 100%", "motion": "stretches Mn–F"}]}, "ground_state": {"method": "r²SCAN+U", "program": "dft", "energy_above_hull_meV_per_atom": 2, "magnetic_order": "antiferromagnetic"}, "notes_on_the_results": {"notes": ["The Born charges, as means over directions and each element's atoms, are 2.36 for Mn, 2.27 for Fe and −1.16 for F. A line's dipole needn't follow from the mean Born charges, since their principal values run from −1.63 to −0.69 for F."]}, "run_times": {"this_property": ["r²SCAN+U finite-difference Γ-point phonons with their ground state (18 atoms, 64 k-points, spin-polarised): 6.1 min on 16 vCPUs (AMD EPYC).", "r²SCAN+U single point with Berry-phase polarisation, 6 runs (18 atoms, 108 k-points, spin-polarised): 22 to 37 s each on 4 vCPUs (AMD EPYC), summing to 3.4 min.", "r²SCAN+U single point with Berry-phase polarisation, 7 runs (18 atoms, 108 k-points, spin-polarised): 21 to 56 s each on 16 vCPUs (AMD EPYC), summing to 4.1 min.", "HSE06 single point (18 atoms, 18 k-points, spin-polarised): 84 s on 16 vCPUs (Intel Xeon).", "HSE06 DFPT permittivity and Born charges with their ground state (18 atoms, 18 k-points, further k-points of its own for the field's response, spin-polarised): 7.7 min on 16 vCPUs (AMD EPYC).", "Together these used 5.4 vCPU-hours."]}}